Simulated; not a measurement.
{"formula": "Nb2Se3", "space_group": "P3m1", "property": "band gap", "method": {"name": "HSE06, without phonons or spin–orbit coupling", "program": "dft", "known_error": "In our tests HSE06 left no gap in two magnets that are measured to have one of about 1 eV or more."}, "notes": ["The calculation keeps the crystal's symmetry, so it could miss a gap that needs orbitals or charges to order, or atoms to pair.", "Spin–orbit coupling, which is left out, can open a gap in a partly filled 4d or 5d shell.", "An atomic sphere holds only a third to three quarters of a 4d or 5d ion's spin."], "caution": "The crystal's structure or ground state is in some doubt; see the notes after the results.", "structure": {"cell": {"a": 3.438, "c": 9.92}, "sites": [["Nb", "1a", 0, 0, 0], ["Nb", "1a", 0, 0, 0.3509], ["Se", "1b", "1/3", "2/3", 0.1703], ["Se", "1b", "1/3", "2/3", 0.8311], ["Se", "1c", "2/3", "1/3", 0.5179]], "relaxed_in": "r²SCAN+rVV10", "starting_structure": "a calculated one from the Alexandria database"}, "values": {"band_gap_eV": 0.0, "sizes_of_the_largest_moments_within_atomic_spheres_μB": {"Nb": 0.2}}, "measured": ["Measured on Nb2Se3 (P21/m): band gap 0 eV (a metal, no gap)."], "ground_state": {"method": "r²SCAN+rVV10", "program": "dft", "energy_above_hull_meV_per_atom": 94, "band_gap_eV": 0.0, "magnetic_order": "ferromagnetic", "kind_of_order_is_decided_in_this_method": false}, "notes_on_the_results": {"notes": ["Neither spin has a gap at the Fermi level in HSE06.", "The remaining notes are on the crystal's structure and ground state.", "Another structure of this formula, a measured one (COD 2107255) in space group P2_1/m, lies 65 meV per atom below the crystal.", "The magnetic order is undecided, since the lowest states are too close to rank with confidence. DFT often gives a metal weak moments that the real one lacks, so this one's may not be real."]}, "run_times": {"this_property": ["HSE06 single point with band energies, 2 runs (5 atoms, 192 k-points, bands at 4 k-points, spin-polarised): 56 s to 1.9 min each on 16 vCPUs (AMD EPYC).", "PBEsol+U single point, 5 runs (5 atoms, 36 k-points, spin-polarised): 5 to 8 s each on 4 vCPUs (AMD EPYC), summing to 32 s.", "PBEsol+U search for the lowest filling of the orbitals (5 atoms, 36 k-points, spin-polarised, light settings): 82 s on 4 vCPUs (AMD EPYC).", "Together these used 52 vCPU-minutes."]}}